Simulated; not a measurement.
{"defect": "a vacancy of O", "place": "1.8 Å into the amorphous HfO₂ from interface 3, the second interface of SiO₂ with HfO₂", "stack": "HfO₂/SiO₂ on Si(001)", "series": ["the O vacancy in a stack of HfO₂/SiO₂ on Si(001), by its depth at interface 3, the second interface of SiO₂ with HfO₂"], "model": "The clean cell has 289 atoms and is 10.9 × 10.9 Å in the plane. It repeats 16 Å of Si, 6 Å of amorphous SiO₂, 10 Å of amorphous HfO₂ and 6 Å of amorphous SiO₂, with no vacuum. The cell is a periodic stack of 16 Å of Si(001), at its own r²SCAN lattice in the plane, and 10 Å of amorphous HfO₂, of about 9.5 g/cm³, with 6 Å of amorphous SiO₂ between them on each side. The channel's two faces have 24 Si–O and 4 Si–H bonds, and 2 Si–Si between their own atoms. The film has just enough oxygen to close every shell. The learned potentials NEP89 and PET-MAD melted the film and cooled it over about 160 ps, with restraints that kept the faces' chosen bonds, the layers and a small dipole, and kept it from crystallising. It was chosen from several such quenches for a clean gap and a weak field in the channel, in r²SCAN. r²SCAN made and undid 24 defects in it, to let it settle, and relaxed its atoms and its period. A real interface has many local structures, and this is only one model.", "method": "Plane-wave PAW DFT in our DFT code, with waves that fade out about a cutoff of 510 eV and end at 561, the one k-point (¼, ¼, ¼) and 0.01 eV of Gaussian smearing. The meta-GGA r²SCAN and the screened hybrid HSE06 each relaxed all the atoms, at a fixed lattice. The learned potential PET-MAD, which knows no charge, relaxed 36 starts near this site and proposed 6 forms. Rough neutral single points, and then the relaxed states' orbitals, suggested which charges could be stable with the Fermi level between about -1.6 and 2.7 eV on HSE06's scale below. No charge past ±4 was tried, nor past ±2 in a cell that differs from the clean one only by an O atom or an added H. r²SCAN relaxed the likeliest forms, and some that were built by rule, with the charge +2, +1 or 0. In each charge that it held, it also relaxed any new form among the lowest two that another learned potential found from those forms and 32 or more distortions. That search had two rounds, whose starts and forms are counted together, repeats included. The second had more and other distortions, and handed up to twice as many forms to r²SCAN. HSE06 relaxed the lowest of them and further starts, with the charge +2, +1 or 0. Each charge's lowest state was then solved again, in every functional, with a free spin and a search for lower electronic states. A charge counts only if it stays at the defect. Its periodic images are removed by this study's own solution of Komsa and Pasquarello's model, with a Gaussian charge and a fitted dipole between layers of calculated permittivity, lined up at the far atoms. As a check, HSE06 relaxed each state again in a cell of twice the area, without that search. A layer's band edges are calculated apart, in the same functional on a k-mesh, and lined up by the potential at its inner atoms. They are the bulk material's, and lack a thin layer's confinement, though a monolayer's are those of the lone sheet. A crystal's have r²SCAN's shift from spin–orbit coupling, which nothing else has, and a glass's lie in the tails of its bands. No energy has vibrations or temperature.", "known_errors": "Against 10 measured levels of dangling bonds at Si and SiC under SiO₂, HSE06 was 0.58 eV off on average (28% of the gap). That failed our check, as it did no better between like cases than predicting no change. On Si its +1/0 levels were on average 0.31 eV too low (28%), and its 0/−1 levels 0.13 eV too high (12%). On SiC those of a C adatom over a second-layer C, which may not be the measured centre, were 2.01 eV too high (62%). Against 46 measured levels of main-group defects in bulk crystals, placed in the middle of such stacks' channels, HSE06 gave a value for 43, and was 0.13 eV off on average (7% of the gap). That missed our marks, but beat predicting no change between like cases. Against 24 measured levels of transition metals placed likewise, HSE06 was 0.18 eV off on average (13% of the gap). That passed our check. Against 9 measured levels in insulators, which are less surely assigned, HSE06 gave a value for 7, and was 0.54 eV off on average (8% of the insulator's calculated gap), mostly too low. That missed our marks, but beat predicting no change between like cases. Against 36 measured valence offsets at insulators, HSE06 was 0.73 eV off on average (36% of their size), mostly too low. That missed our marks, but beat predicting no change between like cases. HSE06's isotropic hyperfine couplings were a median of 22% from 9 measured ones. That missed our marks, but beat predicting no change between like cases. This stack's HSE06 barrier for holes from Si into amorphous SiO₂, as a mean over its interfaces, is 0.61 eV (14%) under the median of 4 laboratories' measurements. This stack's HSE06 barrier for holes from amorphous HfO₂ into amorphous SiO₂, as a mean over its interfaces, is 0.54 eV (53%) under the median of 2 laboratories' measurements. This stack's HSE06 barrier for electrons from the valence edge of Si into amorphous SiO₂, as a mean over its interfaces, is 0.63 eV (15%) under the median of 2 laboratories' measurements. A 4×4 k-mesh moved r²SCAN's formation energies of seven defects by up to 0.03 eV (about 1%) in a stack on Si that is 12 Å wide, and a Si vacancy's by 0.18 eV (about 5%) in one of 11 Å. The search for forms had one round unless the method says two, and it can miss a lower one, above all in a glass. After one round, a harder search put some charge over 0.1 eV lower in r²SCAN in 18 of 70 random defects, by 0.55 eV on average (19% of those formation energies) and up to 1.3. After two, a third round did so in 8 of 50 others, by 0.47 eV on average (23% of those formation energies) and up to 1.0. A state with fewer than two unpaired electrons had our DFT code's light search for lower electronic states, and its standard one lowered none of 180 such states. In 139 defects, VASP's r²SCAN levels on the same structures differed by 0.02 eV on average (0.8% of the first layer's HSE06 gap).", "notes": ["No vacancy was annealed. An ionic glass can close up around an ionised one, so charge +2 may reach lower forms, which would raise its levels. In two bulk cells of amorphous IGZO, anneals gained 0.5 to 0.9 eV, though much of that may have been the glass's own ageing.", "The defect may have further levels in its own layer's wider gap, since a charge whose orbital lies in the bands of Si can't be kept on it here.", "A level within about 1 eV of an edge of amorphous HfO₂ may be that of a carrier which the glass traps by itself, beside the defect.", "At a level outside the gap of Si, one of the two charges would in time give its carrier to those bands. It stays at the defect here, since this thin cell's gap is wider or its own atoms hold it."], "conventions": "Edges, levels and orbitals count from each functional's own valence edge of Si, where that layer comes nearest to the defect. A formation energy has the Fermi level there, and exchanges atoms with O₂ molecules. Atoms keep their numbers in the clean stack. The near atoms' places count from the defect's centre, with z across the layers. Each is at its periodic image nearest that, so a bond may cross the cell's edge. An IAO charge is an atom's charge in our DFT code's intrinsic atomic orbitals. A distortion includes any shift of whole layers against each other, which so small a cell can exaggerate.", "the_site_in_the_clean_stack_in_HSE06": {"atoms": [{"atom": "O226", "bonds_angstrom": ["Hf 1.978", "Hf 2.118", "Hf 2.207"], "bond_angles_degrees": [94.0, 99.4, 166.5], "iao_charge": -0.78}], "distances_between_its_neighbours_angstrom": [3.17, 3.2, 4.07]}, "band_edges_eV": {"HSE06": {"Si": {"valence": 0.0, "conduction": 1.13}, "amorphous HfO₂": {"valence": -3.22, "conduction": 2.33}, "amorphous SiO₂": {"valence": -3.86, "conduction": 3.62}}, "HISS": {"Si": {"valence": 0.0, "conduction": 1.41}, "amorphous HfO₂": {"valence": -3.64, "conduction": 2.72}, "amorphous SiO₂": {"valence": -4.38, "conduction": 4.17}}, "TASK": {"Si": {"valence": 0.0, "conduction": 1.0}, "amorphous HfO₂": {"valence": -2.97, "conduction": 2.35}, "amorphous SiO₂": {"valence": -3.63, "conduction": 4.87}}, "r²SCAN": {"Si": {"valence": 0.0, "conduction": 0.76}, "amorphous HfO₂": {"valence": -2.72, "conduction": 1.73}, "amorphous SiO₂": {"valence": -3.27, "conduction": 3.09}}, "G₀W₀ from HSE06, in the bulk crystal, on HSE06's scale, with no like correction to the defect's levels": {"known_error": "G₀W₀'s edges aren't shown to be better than the hybrids'. It has no vertex terms or vibrations, its gap of Si is 1.41 eV, or 26% over the 1.12 measured at room temperature, and a start from r²SCAN made seven crystals' gaps 6 to 15% narrower.", "Si": {"valence": -0.55, "conduction": 0.86}}}, "lowest held charges as the Fermi level rises through the gap of Si": {"HSE06": ["+2", "+1"], "HISS": ["+2", "+1", "0"], "TASK": ["+2", "+1"], "r²SCAN": ["+2", "+1"]}, "charge_transition_levels": [{"charges": "+2/+1", "eV": {"HSE06": 0.92, "HISS": 1.02, "TASK": 0.76, "r²SCAN": 0.65}, "against Si": {"in the gap": ["HSE06", "HISS", "TASK", "r²SCAN"]}, "in_HSE06": {"both_charges_can_be_the_lowest": true, "mass_weighted_distortion_angstrom_root_u": 6.6, "from the edges of Si, eV": {"over_valence": 0.92, "under_conduction": 0.2}, "from the edges of amorphous HfO₂, eV": {"over_valence": 4.14, "under_conduction": 1.41}, "from the edges of amorphous SiO₂, eV": {"over_valence": 4.78, "under_conduction": 2.69}, "at the fixed atoms of charge +2": {"relaxation_energy_eV": 1.14}, "eV in a cell of twice the area": 0.86}}, {"charges": "+1/0", "eV": {"HSE06": 1.21, "HISS": 1.38, "TASK": 1.08, "r²SCAN": 1.0}, "against Si": {"over the conduction edge": ["HSE06", "TASK", "r²SCAN"], "in the gap": ["HISS"]}, "in_HSE06": {"both_charges_can_be_the_lowest": true, "mass_weighted_distortion_angstrom_root_u": 4.7, "from the edges of Si, eV": {"over_valence": 1.21, "under_conduction": -0.09}, "from the edges of amorphous HfO₂, eV": {"over_valence": 4.43, "under_conduction": 1.12}, "from the edges of amorphous SiO₂, eV": {"over_valence": 5.07, "under_conduction": 2.4}, "eV in a cell of twice the area": 1.19}}], "U = E(q+1) + E(q−1) − 2E(q), in eV, by q": {"+1": {"HSE06": 0.29, "HISS": 0.35, "TASK": 0.31, "r²SCAN": 0.35}}, "charge_states": [{"charge": "+2", "formation_energy_eV": {"HSE06": 4.52, "HISS": 4.6, "r²SCAN": 5.25}, "in_HSE06": {"net_spin_moment_mu_B": 0, "atoms": [{"atom": "Hf136", "bonds_angstrom": {"O238": 1.916, "O288": 2.017, "O167": 2.029, "O124": 2.038, "O165": 2.269}, "iao_charge": 1.58, "iao_charge_in_the_clean_stack": 1.57}, {"atom": "Hf278", "bonds_angstrom": {"O157": 1.872, "O184": 1.981, "O235": 2.111, "O191": 2.194, "O186": 2.287, "O145": 2.303}, "iao_charge": 1.6, "iao_charge_in_the_clean_stack": 1.61}, {"atom": "Hf202", "bonds_angstrom": {"O233": 1.937, "O167": 1.997, "O188": 2.0, "O191": 2.067, "O235": 2.234, "O133": 2.278}, "iao_charge": 1.53, "iao_charge_in_the_clean_stack": 1.55}], "distances_across_the_defect_angstrom": {"Hf278–Hf202": 3.49, "Hf136–Hf202": 3.64, "Hf136–Hf278": 4.58}, "largest_move_of_a_host_atom_angstrom": {"within 5 Å": 0.43, "beyond": 0.22}, "localised_orbitals": [{"eV": 2.0, "spin": "both", "filling": 0.0, "share_on_the_near_atoms": 0.45, "largest_shares": {"Hf136": 0.16, "Hf274": 0.05, "Hf168": 0.05, "O288": 0.05}}, {"eV": 2.09, "spin": "both", "filling": 0.0, "share_on_the_near_atoms": 0.5, "largest_shares": {"Hf136": 0.23, "Hf168": 0.12, "Hf148": 0.06, "O238": 0.04}}], "included_correction_for_periodic_images_eV": -0.44, "near_atoms_angstrom": {"O235": [0.69, -1.45, 1.38], "O167": [-0.74, -1.22, -1.65], "Hf136": [0.53, 0.29, -2.16], "Hf278": [-0.4, 0.09, 2.33], "O191": [-1.77, -1.24, 1.25], "Hf202": [-0.7, -2.43, -0.07], "O184": [-0.47, 2.0, 1.79], "O288": [2.19, 1.22, -1.51], "O124": [-0.87, 1.77, -2.31], "O165": [1.98, -1.44, -1.95], "O248": [-2.69, 1.73, -0.26], "O145": [1.76, 0.81, 2.65], "O186": [-2.6, 0.71, 2.36], "Si222": [-3.22, -0.58, 1.62], "Si181": [1.86, -2.4, 2.03], "O219": [1.51, 3.32, 0.53], "O188": [0.81, -3.68, -0.48], "O233": [-2.09, -3.36, -1.04], "O238": [0.84, 0.85, -3.97], "O157": [-0.53, 0.07, 4.19], "O133": [-1.15, -4.24, 1.24]}}, "change of HSE06's formation energy in a cell of twice the area, eV": 0.09, "higher_forms_without_the_electronic_search": {"r²SCAN": [{"eV_higher": 0.45, "net_spin_moment_mu_B": 0, "new_bonds_angstrom": {"O121–Hf239": 2.69, "Hf126–O207": 2.44, "Hf136–O219": 2.14, "O165–Hf274": 2.12, "O190–Hf230": 2.73}, "broken_bonds_angstrom": {"Hf136–O165": 3.66, "Hf141–O167": 3.61, "Hf208–O273": 3.23, "O215–Hf274": 3.33, "O219–Hf266": 3.54, "Hf239–O286": 3.42}}]}}, {"charge": "+1", "formation_energy_eV": {"HSE06": 5.44, "HISS": 5.62, "r²SCAN": 5.9}, "in_HSE06": {"net_spin_moment_mu_B": 1, "atoms": [{"atom": "Hf136", "bonds_angstrom": {"O238": 1.998, "O167": 2.018, "O124": 2.06, "O288": 2.063, "O165": 2.279}, "iao_charge": 1.42, "iao_charge_in_the_clean_stack": 1.57}, {"atom": "Hf278", "bonds_angstrom": {"O157": 1.905, "O184": 2.005, "O235": 2.086, "O191": 2.195, "O186": 2.289, "O145": 2.324}, "iao_charge": 1.51, "iao_charge_in_the_clean_stack": 1.61}, {"atom": "Hf202", "bonds_angstrom": {"O233": 1.965, "O188": 2.007, "O167": 2.021, "O191": 2.063, "O235": 2.217, "O133": 2.433}, "iao_charge": 1.4, "iao_charge_in_the_clean_stack": 1.55}], "distances_across_the_defect_angstrom": {"Hf278–Hf202": 3.33, "Hf136–Hf202": 3.36, "Hf136–Hf278": 4.23}, "largest_move_of_a_host_atom_angstrom": {"within 5 Å": 0.22, "beyond": 0.08}, "hirshfeld_spins": {"Hf136": 0.34, "Hf202": 0.19, "Hf278": 0.18}, "hyperfine_couplings_MHz": [{"atom": "Hf136", "isotope": "Hf-177", "isotropic": 232.0, "principal_values": [212.5, 215.8, 267.7]}, {"atom": "Hf278", "isotope": "Hf-177", "isotropic": 50.8, "principal_values": [42.2, 42.8, 67.5]}, {"atom": "Hf202", "isotope": "Hf-177", "isotropic": 49.0, "principal_values": [41.1, 45.1, 60.9]}, {"atom": "O235", "isotope": "O-17", "isotropic": -23.4, "principal_values": [-32.7, -18.8, -18.7]}], "localised_orbitals": [{"eV": -0.07, "spin": "up", "filling": 1.0, "share_on_the_near_atoms": 0.89, "largest_shares": {"Hf136": 0.28, "Hf202": 0.13, "Hf278": 0.12, "O235": 0.09}}, {"eV": 1.97, "spin": "down", "filling": 0.0, "share_on_the_near_atoms": 0.42, "largest_shares": {"Hf136": 0.12, "Hf202": 0.07, "Hf278": 0.06, "O235": 0.04}}], "included_correction_for_periodic_images_eV": -0.11, "near_atoms_angstrom": {"Hf136": [0.51, 0.34, -1.97], "Hf278": [-0.36, 0.12, 2.17], "O235": [0.68, -1.58, 1.52], "Hf202": [-0.6, -2.26, -0.15], "O167": [-0.72, -1.26, -1.91], "O191": [-1.78, -1.27, 1.22], "O184": [-0.47, 2.09, 1.83], "O288": [2.28, 1.28, -1.5], "O124": [-0.93, 1.78, -2.3], "O165": [1.97, -1.4, -1.88], "O145": [1.81, 0.85, 2.58], "O248": [-2.71, 1.8, -0.25], "O186": [-2.56, 0.73, 2.3], "Si222": [-3.2, -0.57, 1.6], "O219": [1.53, 3.38, 0.53], "Si181": [1.92, -2.46, 2.09], "O188": [0.83, -3.63, -0.48], "O233": [-2.02, -3.3, -1.04], "O238": [0.85, 0.88, -3.86], "O157": [-0.47, 0.1, 4.07], "O133": [-1.03, -4.21, 1.23]}}, "change of HSE06's formation energy in a cell of twice the area, eV": 0.03}, {"charge": "0", "formation_energy_eV": {"HSE06": 6.66, "HISS": 7.0, "r²SCAN": 6.9}, "in_HSE06": {"net_spin_moment_mu_B": 0, "atoms": [{"atom": "Hf136", "bonds_angstrom": {"O167": 2.006, "O124": 2.071, "O288": 2.081, "O238": 2.126, "O165": 2.328, "Hf278": 3.917}, "iao_charge": 1.32, "iao_charge_in_the_clean_stack": 1.57}, {"atom": "Hf278", "bonds_angstrom": {"O157": 1.965, "O184": 2.025, "O235": 2.071, "O191": 2.201, "O186": 2.273, "O145": 2.382, "Hf136": 3.917}, "iao_charge": 1.42, "iao_charge_in_the_clean_stack": 1.61}, {"atom": "Hf202", "bonds_angstrom": {"O233": 2.017, "O188": 2.03, "O167": 2.057, "O191": 2.066, "O235": 2.21, "O133": 2.562}, "iao_charge": 1.23, "iao_charge_in_the_clean_stack": 1.55}], "distances_across_the_defect_angstrom": {"Hf136–Hf202": 3.15, "Hf278–Hf202": 3.16, "Hf136–Hf278": 3.92}, "largest_move_of_a_host_atom_angstrom": {"within 5 Å": 0.12, "beyond": 0.05}, "localised_orbitals": [{"eV": 0.45, "spin": "both", "filling": 1.0, "share_on_the_near_atoms": 0.89, "largest_shares": {"Hf136": 0.28, "Hf202": 0.19, "Hf278": 0.16, "O235": 0.06}}], "included_correction_for_periodic_images_eV": 0.0, "near_atoms_angstrom": {"Hf136": [0.47, 0.36, -1.81], "Hf278": [-0.35, 0.12, 2.01], "Hf202": [-0.54, -2.14, -0.18], "O235": [0.65, -1.64, 1.61], "O167": [-0.69, -1.26, -2.03], "O191": [-1.8, -1.36, 1.25], "O184": [-0.48, 2.13, 1.84], "O288": [2.31, 1.29, -1.48], "O124": [-0.96, 1.79, -2.27], "O165": [1.98, -1.4, -1.87], "O145": [1.84, 0.87, 2.54], "O248": [-2.75, 1.85, -0.26], "O186": [-2.53, 0.74, 2.23], "Si222": [-3.18, -0.58, 1.59], "O188": [0.84, -3.61, -0.47], "O219": [1.53, 3.4, 0.53], "Si181": [1.93, -2.47, 2.12], "O233": [-1.99, -3.24, -1.06], "O157": [-0.43, 0.11, 3.98], "O238": [0.84, 0.91, -3.83], "O133": [-0.98, -4.24, 1.23]}}, "change of HSE06's formation energy in a cell of twice the area, eV": 0.0}], "to_add_to_HSE06's_formation_energies_eV": {"with O from amorphous HfO₂ that is in equilibrium with the element Hf": -5.2, "with O from amorphous SiO₂ that is in equilibrium with the element Si": -4.29}, "agreement_of_the_functionals": {"formation_energies_of_one_sign": "3 of 3"}, "run_times": ["r²SCAN relaxation in our DFT code, 7 runs (288 to 289 atoms): 156 to 1,893 s each on 16 vCPUs (AMD EPYC, Intel Xeon).", "search of the defect's forms with the learned potential PET-MAD, 2 runs (288 atoms): 155 to 205 s each on 16 vCPUs (Intel Xeon).", "r²SCAN single point with a search for lower states in our DFT code (289 atoms): 184 s on 32 vCPUs (AMD EPYC).", "r²SCAN rough single points on the proposed forms in our DFT code (288 atoms): 185 s on 16 vCPUs (AMD EPYC).", "relaxations with a learned potential, and not DFT, 6 runs (288 atoms): 7 to 17 s each on one shared H100.", "r²SCAN relaxation in our DFT code, 3 runs (288 atoms): 24 to 29 s each on one H100.", "r²SCAN single point with a search for lower states in our DFT code, 3 runs (288 atoms): 19 to 46 s each on one H100.", "HSE06 relaxation in our DFT code, 4 runs (288 to 289 atoms): 481 to 1,929 s each on 32 vCPUs (AMD EPYC, Intel Xeon).", "HSE06 single point with a search for lower states in our DFT code, 7 runs (288 to 289 atoms): 69 to 335 s each on one H100.", "HISS single point with a search for lower states in our DFT code, 3 runs (288 atoms): 84 to 133 s each on one H100.", "HISS single point with a search for lower states in our DFT code (289 atoms): 100 s on one H200.", "TASK single point with a search for lower states in our DFT code (288 atoms): 20 s on one H100.", "TASK single point with a search for lower states in our DFT code, 3 runs (288 to 289 atoms): 215 to 738 s each on 32 vCPUs (AMD EPYC).", "HSE06 relaxation in our DFT code (578 atoms): 81 s on one H200.", "HSE06 relaxation in our DFT code, 3 runs (577 atoms): 66 to 180 s each on one H100."]}